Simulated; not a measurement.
{"formula": "ZrNiSb", "space_group": "P-6m2", "property": "optical response and colour of a metal", "method": {"name": "r²SCAN", "program": "dft", "known_error": "In our tests on 21 metals, its reflectance near 633 nm missed the measured one by 4 percentage points in the median, but by 19 to 28 in copper, TiN and AuAl₂, and in an earlier test by 38 in VN."}, "notes": ["The spectrum is that of independent particles, without local fields or spin–orbit coupling. The free electrons' damping isn't calculated, but taken as 0.1 eV. The transitions between bands are smeared by 0.1 eV, and their lifetimes, which would smooth peaks and dips, are left out.", "A reflectance is a flat surface's at normal incidence, and the colour is that of its mirror reflection in daylight. They and ε are means over polarisations. The film is free-standing and has that mean ε, and the sunlight is AM1.5G. The sphere is far smaller than the wavelength, and a value for a range is a mean over photon energy. The dip is the lowest clear local minimum from 390 to 750 nm, and its place is only rough.", "The lowest plasmon is taken as the first energy at which ε₁ rises through zero with an ε₂ under 2, or under 5 if that zero is sharp. The strongest peak of energy loss can lie far higher. Over 8 eV ε₁ often grazes zero, so the plasmon can be many eV wide, and another zero could have counted. Its energy hasn't been tested against measurement."], "caution": "The crystal's structure or ground state is in some doubt; see the notes after the results.", "structure": {"cell": {"a": 4.154, "c": 3.737}, "sites": [["Zr", "1a", 0, 0, 0], ["Ni", "1d", "1/3", "2/3", 0.5], ["Sb", "1f", "2/3", "1/3", 0.5]], "relaxed_in": "r²SCAN", "starting_structure": "a guess, made by putting other elements into a known structure and scaling its cell"}, "values": {"unscreened_plasma_energy_of_free_electrons_eV": 3.92, "least_unscreened_plasma_energy_over_polarisations_eV": 3.7, "polarisation_of_plasmon_and_onset": "along c", "lowest_plasmon_eV": 17.11, "interband_onset_eV": null, "reflectance_percent": {"450 nm": 41, "550 nm": 48, "633 nm": 46, "650 nm": 45}, "permittivity_at_633_nm": {"ε1": 8.8, "ε2": 17}, "dip_in_reflectance": {"wavelength_nm": 440, "reflectance_percent": 41}, "interband_ε2": {"0.5 eV": 9.6, "0.75 eV": 18, "1 eV": 17, "1.25 eV": 22, "1.5 eV": 19, "2 eV": 17, "3 eV": 13, "5 eV": 11}, "colour_CIELAB": {"L*": 74, "a*": -4, "b*": 5, "C*": 6}, "sunlight_absorbed_by_an_opaque_piece_percent": 51, "daylight_through_a_10_nm_film_percent": 25, "width_of_hyperbolic_range_eV": 0.0, "absorption_of_a_small_sphere_in_water_um2_per_um3": {"400 to 700 nm": 13, "700 to 1350 nm": 5.7}, "mean_interband_ε2_from_800_to_2500_nm": 18}, "ground_state": {"method": "r²SCAN", "program": "dft", "energy_above_hull_meV_per_atom": 138, "magnetic_order": "none"}, "notes_on_the_results": {"notes": ["The free electrons' plasma energy is 3.92 eV (3.7 across c and 4.3 along c). The plasmon is given for light polarised along c, where the crystal conducts best. That polarisation's ε₁ first rises through zero at 1.09 eV, but with an ε₂ of 17 that is too damped to count as a plasmon. The lowest zero that is sharp, or has little loss, is the plasmon at 17.11 eV.", "Up to 8 eV, the mean ε₂ of the transitions between bands has local peaks of 22 at 1.3 eV, 15 at 3.9 eV and 10 at 6.3 eV. For light polarised along c, the ε₂ of the transitions between bands is already over 1 at 0.3 eV, the lowest energy that is looked at, so no onset is given. A clear window, in which it stays under 1 just above the plasmon, is looked for only where the plasmon lies under 5 eV.", "The absorption of a small sphere of it in water has no strong, clear peak between 0.5 and 5 eV, but rises to 46 μm² per μm³ by 5 eV. The sphere's plasmon needs ε₁ near −3.5 and a small ε₂.", "From 4.01 eV to 5.14 eV, ε₁ is negative for one polarisation and positive for another, and that is the widest of several such stretches. But to count as hyperbolic it has to be larger in size than ε₂ in both, and no such range is 0.05 eV wide. Within that stretch it comes nearest at 4.32 eV, where ε is −4.0 + 13i across c and 5.2 + 9.6i along c.", "The remaining notes are on the crystal's structure and ground state.", "Another structure of this formula, one built by analogy with a form of TiNiSb, in space group F-43m, lies 101 meV per atom below the crystal.", "Another structure of this formula, one from the Materials Project in space group Pnma, lies 96 meV per atom below the crystal."]}, "run_times": {"this_property": ["r²SCAN single point with independent-particle optics (3 atoms, 1,452 k-points, 51 bands, k·p interpolation between the k-points): 58 s on 4 vCPUs (Intel Xeon)."]}}